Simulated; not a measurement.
{"formula": "HfTiO4", "space_group": "I4_1/a", "property": "surface energy and band edges", "of": {"face": "(0 0 1)", "termination": "2 O, with HfTi at 0.90 Å beneath it as cut"}, "method": {"name": "r²SCAN on a slab, with HSE06 for the band edges that are marked so", "program": "dft", "known_error": "In our tests on ten faces, ionisation energies were on average 0.4 eV off in HSE06 and 0.8 in r²SCAN, and up to 1.1 and 1.7 too low (MgO), and seven faces' affinities 0.3 and 0.4 eV off on average, and up to 0.9 and 1.2; the surface energy is untested."}, "notes": ["The band edges are the crystal's own, and leave out the face's states in the gap.", "The cut breaks 16.4 Hf–O (2.25 Å) bonds per nm², for the two new faces together.", "The slab is bare and stoichiometric. A learned potential (PET-OMat) chose its cut and starting positions, from which r²SCAN relaxed it, with its middle held. A reconstruction may have been missed.", "The values leave out spin–orbit coupling.", "The remaining notes are on the crystal's structure and ground state.", "In a wide-gap oxide of Ti, V, Nb, Ta, Mo or W, the gap in r²SCAN is typically 0 to 15% below the measured edge of absorption, by our tests."], "structure": {"origin_choice": 2, "cell": {"a": 4.944, "c": 10.421}, "sites": [["Hf", "4a", 0, 0.25, 0.125], ["Ti", "4b", 0, 0.25, 0.625], ["O", "16f", 0.1862, 0.0172, 0.2885]], "relaxed_in": "r²SCAN", "starting_structure": "a calculated one from the Alexandria database", "slab": {"atoms": 36, "thickness_A": 15.6, "surface_cell": {"a": 4.94, "b": 4.94, "gamma": 90.0}}}, "values": {"surface_energy_J_per_m2": 1.17, "ionisation_energy_eV": 7.95, "electron_affinity_eV": 4.25, "ionisation_energy_hse06_eV": 8.68, "electron_affinity_hse06_eV": 3.71, "gap_at_face_eV": 3.46, "filled_surface_states_above_valence_top_eV": 0.24, "tensile_surface_stress_averaged_over_directions_N_per_m": 3.3, "outer_atoms_move_out_from_slab_middle_A": {"O": 0.0}}, "ground_state": {"method": "r²SCAN", "program": "dft", "energy_above_hull_meV_per_atom": 19, "magnetic_order": "none"}, "run_times": {"this_property": ["The learned potential PET-OMat, first guess at the structure, which DFT may not use (12 atoms): 11 s on 4 vCPUs (Intel Xeon).", "The learned potential PET-OMat, screening and relaxations of candidate slabs, 3 runs (at most 128 atoms): from 1.7 min (1 face) to 11 min (13 faces) on 16 vCPUs (AMD EPYC), summing to 15 min.", "r²SCAN relaxation in a fixed cell, 6 runs (cell with vacuum): from 13 s (24 atoms, 16 k-points, 6 steps) to 54 s (60 atoms, 12 k-points, 9 steps) on 16 vCPUs (AMD EPYC), summing to 3.1 min.", "r²SCAN single point, 7 runs: from 7 s (12 atoms, 5×5×5 k-mesh) to 30 s (48 atoms, 4 k-points, cell with vacuum) on 4 vCPUs (AMD EPYC), summing to 2.1 min.", "r²SCAN single point, 5 runs (cell with vacuum): from 11 s (36 atoms, 25 k-points) to 34 s (60 atoms, 20 k-points) on 16 vCPUs (AMD EPYC), summing to 1.8 min.", "r²SCAN single point with band energies, 3 runs (cell with vacuum): from 35 s (36 atoms, 25 k-points, bands at 38 k-points) to 60 s (72 atoms, 12 k-points, bands at 20 k-points) on 16 vCPUs (AMD EPYC), summing to 2.5 min.", "r²SCAN single point with band energies, 2 runs (12 atoms, bands at 1 k-point): 7 s (75 k-points) and 9 s (4×4×4 k-mesh) on 4 vCPUs (AMD EPYC).", "HSE06 single point with band energies (12 atoms, 4×4×4 k-mesh, bands at 3 k-points): 16 s on 16 vCPUs (AMD EPYC).", "HSE06 single point, 3 runs (cell with vacuum): from 1.9 min (24 atoms, 9 k-points) to 14 min (48 atoms, 4 k-points) on 16 vCPUs (AMD EPYC), summing to 20 min.", "Together these used 11 vCPU-hours.", "These runs were for 3 cuts of its faces together."]}}